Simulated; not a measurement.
{"formula": "Fe4Rh3Pt2", "space_group": "C2/m", "property": "magnetic moments under pressure", "method": {"name": "r²SCAN, from cells of slightly less and more volume with the shape and atoms relaxed, at 0 K", "program": "dft", "known_error": "In our tests of r²SCAN on three strongly magnetic metals, the net moment's fall with pressure was within 12% of the measured one in two of them, but three times too small in YFe₂, and in 29 crystals whose d ln m/d ln V was 1 or more, another meta-GGA found no magnetic order in half, and typically differed by a factor of two in the rest."}, "notes": ["The values leave out spin–orbit coupling.", "The remaining notes are on the crystal's structure and ground state.", "r²SCAN puts the magnetic metals Cr, Fe and Co too low in energy beside many of their compounds, so one that has been made can seem unstable, most of all where that element is among its competing phases.", "The magnetic orders were compared without spin–orbit coupling, which is strong on Rh, and can change which is lowest.", "r²SCAN can give a metal moments that are too large, or that the real one lacks, and can choose the wrong order."], "structure": {"cell": {"a": 8.054, "b": 3.969, "c": 7.903, "beta": 101}, "sites": [["Fe", "4i", 0.0076, 0, 0.3416], ["Fe", "4i", 0.3374, 0, 0.1116], ["Rh", "2a", 0, 0, 0], ["Rh", "4i", 0.3348, 0, 0.4301], ["Pt", "4i", 0.3315, 0, 0.7811]], "relaxed_in": "r²SCAN", "starting_structure": "a calculated one from the Alexandria database"}, "values": {"log_moment_slope_with_log_volume": 0.39, "hydrostatic_bulk_modulus_GPa": 216}, "ground_state": {"method": "r²SCAN", "program": "dft", "energy_above_hull_meV_per_atom": 64, "magnetic_order": "ferromagnetic"}, "notes_on_the_results": {"notes": ["With 2% less and more volume (steps of 0.02 in ln V), and the shape and atoms relaxed, in the same magnetic order, the pressure changes by +4.52 and −4.11 GPa, which is a bulk modulus of 216 GPa. Each 1% of volume changes a by 0.26%, b by 0.39% and c by 0.32%, and the angles too.", "The integral of the spin density's size, which is 1.97 μB per atom, changes by −0.82% when squeezed and by +0.74% when stretched, so d ln m/d ln V is 0.39. The net moment changes by −0.101 and +0.088 μB per formula unit."]}, "run_times": {"this_property": ["r²SCAN relaxation in a fixed cell, 9 runs (9 atoms, 768 k-points, spin-polarised): from 32 s (2 steps) to 2.1 min (4 steps) on 16 vCPUs (Intel Xeon), summing to 9.0 min."]}}